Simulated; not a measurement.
{"formula": "Ag2Cu2TeO6", "space_group": "C2/m", "property": "lattice thermal conductivity", "of": {"temperature_K": 600}, "method": {"name": "the phonons' Boltzmann equation with three-phonon, four-phonon and isotope scattering but none by spins, and wave-like tunnelling between branches, on forces from r²SCAN", "program": "The DFT code, phono3py 4.13 and FourPhonon 1.3, with our own scripts for the force constants", "known_error": "In our test of r²SCAN near 300 K on 7 crystals with such strongly damped phonons, it was typically a factor of 1.4 from the measured value, and mostly too low. None of those was a metal or a magnet, or held hydrogen."}, "notes": ["The crystal is taken as perfectly ordered, and any mixing of its elements on one kind of site, as in a solid solution, would usually lower the conductivity, and greatly if their masses differ widely.", "The conductivity is a mean over directions, for the perfect lattice as it is at 0 K, whether or not that survives to this temperature.", "The force constants were fitted to the forces in 64 randomly displaced supercells, with Born charges found by perturbation theory with PBEsol+U, on the crystal as relaxed in that, with a U of 7 eV on Cu.", "The strongest bonds set the cubic forces' share, which says little of a loosely held atom.", "The carriers' medians are weighted by the heat that each mode carries, and that of the free path needn't be the product of the other two. These medians follow whichever modes still carry the heat, so more scattering can raise them.", "Branches are counted from the lowest at each wavevector.", "The phonons' mesh has 810 wavevectors, and a listed mode's share of the heat is that of all its equivalent wavevectors together. The modes nearest Γ also stand for the longer waves that the mesh misses, so their shares, and those of the lowest frequencies, depend on the mesh. The four-phonon rates are sampled at random, so the lifetime and share of a mode that is scattered mostly that way can be far off.", "Tunnelling between branches is in the conductivity, and is left out of the shares of the heat and of the medians.", "An element's sites are numbered in the order in which the structure lists them.", "The heat capacity and the diffusivity too are the vibrations' alone.", "Wavevectors q are in the reciprocal axes of the conventional cell.", "The values leave out spin–orbit coupling.", "The remaining notes are on the crystal's structure and ground state.", "r²SCAN binds monovalent Cu in oxides too weakly against divalent Cu and the metal, by about 0.1 eV for each Cu atom in our test against measurement. So it makes Cu₂O unstable against CuO and Cu, though the real one is stable.", "r²SCAN can choose the wrong magnetic order, or give one to a crystal that really has none."], "caution": "Some of these results are doubtful; see the notes after them.", "structure": {"cell": {"a": 5.617, "b": 8.763, "c": 6.17, "beta": 83.73}, "sites": [["Ag", "4g", 0, 0.1716, 0], ["Cu", "4h", 0, 0.336, 0.5], ["Te", "2c", 0, 0, 0.5], ["O", "4i", 0.2973, 0, 0.6391], ["O", "8j", 0.1319, 0.1645, 0.3132]], "relaxed_in": "r²SCAN", "starting_structure": "a calculated one, made by putting other elements into a structure from the Materials Project or the Crystallography Open Database and relaxing it with the learned potential PET-OMat"}, "values": {"conductivity_W_per_m_K": 2.8, "conductivity_by_axis_W_per_m_K": {"a": 2.0, "b": 3.5, "c": 3.0}, "principal_conductivities_W_per_m_K": [1.8, 3.1, 3.5], "isotopically_pure_conductivity_W_per_m_K": 2.8, "conductivity_in_100_nm_grains_W_per_m_K": 2.4, "conductivity_by_axis_within_one_100_nm_grain_W_per_m_K": {"a": 1.8, "b": 3.2, "c": 2.4}, "frequency_below_which_heat_is_carried_in_100_nm_grains_cm-1": {"50%": 96, "90%": 237}, "percent_of_heat_by_the_lowest_three_branches_in_100_nm_grains": 33, "lattice_thermal_diffusivity_mm2_per_s": 1.0, "isochoric_heat_capacity_MJ_per_m3_K": 2.83, "heat_carriers": {"median_free_path_nm": 6.5, "median_speed_km_per_s": 2.6, "median_lifetime_ps": 2.2, "percent_of_heat_capacity_that_carries_half_the_heat": 1.8}, "frequency_below_which_heat_is_carried_cm-1": {"50%": 76, "90%": 225}, "percent_of_heat_by_frequency_cm-1": {"0 to 50": 42, "50 to 100": 17, "100 to 150": 14, "150 to 200": 10, "200 to 250": 10, "250 to 300": 2, "over 300": 5}, "percent_of_heat_by_branch": {"1": 18, "2": 18, "3": 6, "4": 2, "5": 5, "6": 5, "7 to 33": 44}, "modes_that_carry_the_most_heat": [{"branch": 1, "at": "q = (1/9, 0, 0)", "equivalent_wavevectors": 2, "frequency_cm-1": 7, "speed_km_per_s": 3.3, "lifetime_ps": 64, "percent_of_heat": 3.6}, {"branch": 2, "at": "q = (0, 1/5, 1/9)", "equivalent_wavevectors": 4, "frequency_cm-1": 32, "speed_km_per_s": 4.3, "lifetime_ps": 19, "percent_of_heat": 3.3}, {"branch": 2, "at": "q = (1/9, 0, 0)", "equivalent_wavevectors": 2, "frequency_cm-1": 18, "speed_km_per_s": 2.5, "lifetime_ps": 49, "percent_of_heat": 1.6}, {"branch": 1, "at": "q = (1/9, 1/5, 0)", "equivalent_wavevectors": 4, "frequency_cm-1": 11, "speed_km_per_s": 2.3, "lifetime_ps": 30, "percent_of_heat": 1.4}, {"branch": 3, "at": "q = (0, 0, 1/9)", "equivalent_wavevectors": 2, "frequency_cm-1": 32, "speed_km_per_s": 5.2, "lifetime_ps": 12, "percent_of_heat": 1.4}, {"branch": 2, "at": "q = (1/9, 1/5, 1/9)", "equivalent_wavevectors": 4, "frequency_cm-1": 34, "speed_km_per_s": 3.4, "lifetime_ps": 14, "percent_of_heat": 1.3}, {"branch": 2, "at": "q = (1/9, 1/5, −1/9)", "equivalent_wavevectors": 4, "frequency_cm-1": 30, "speed_km_per_s": 3.2, "lifetime_ps": 15, "percent_of_heat": 1.2}, {"branch": 2, "at": "q = (0, 1/5, 0)", "equivalent_wavevectors": 2, "frequency_cm-1": 19, "speed_km_per_s": 2.1, "lifetime_ps": 38, "percent_of_heat": 1.1}], "heat_capacity_weighted_anharmonic_linewidth_percent_of_frequency": 7.6, "that_linewidth_without_four_phonon_scattering_percent": 3.7, "cubic_forces_at_classical_thermal_displacements_percent_of_harmonic": 24, "four_phonon_percent_of_heat_carrying_phonons_scattering": 28, "tunnelling_percent_of_conductivity": 16}, "ground_state": {"method": "r²SCAN", "program": "dft", "energy_above_hull_meV_per_atom": 11, "magnetic_order": "antiferromagnetic"}, "notes_on_the_results": {"notes": ["The direction of the lowest principal value lies 18° from the normal to b and c.", "The forces are those of the antiferromagnetic state that was calculated, at 0 K. Its spins then have less symmetry than the crystal, so the fit averages the force constants over their domains, and misses the harmonic forces by 0.9%. Heat that the spins carry is left out, and so is their scattering of phonons. That scattering would lower the lattice's part, above all where the spins are disordered. In our test at 300 K, MnF₂, MnO and MnTe, and NiO and Fe₂O₃ with a U, came out at 0.7 to 1.4 times their measured conductivities, but Cr₂O₃ at 3.4 times.", "The conductivity would be 57% higher without four-phonon scattering, and unchanged in the relaxation-time approximation. The rise without four-phonon scattering is more than those collisions' share suggests, partly since it rests on modes with little other scattering, which are sampled coarsely.", "Our own correction for the longest sound waves, which phono3py's mesh samples poorly, gives 7% of the conductivity.", "The grains' walls are taken to scatter every phonon. The conductivity in grains includes 0.46 W/(m K) of tunnelling, which was calculated again with the walls' scattering added to the modes' widths. The values by axis within one grain include tunnelling.", "Tunnelling isn't calculated again for the mean values without four-phonon scattering and with one isotope of each element, but is held at 0.45 W/(m K).", "By the fitted force constants, the lowest optical mode at Γ is 45 cm⁻¹, moving the atoms mostly along a, with 61% of its kinetic energy on Ag, 17% on Cu and 15% on Te; and the lowest mode of the waves that double the cell, at q = (0, 0, 1/2), is 17 cm⁻¹, moving the atoms mostly along a, with 39% of its kinetic energy on Te, 37% on Cu and 24% on O (16% on O2). Under 40 cm⁻¹ the fit can be off by tens of cm⁻¹, and can hide a weak instability. A mode can be low because its atoms are heavy, so these shares needn't show which atom is held most loosely.", "At 600 K its phonons are strongly damped. Heat then also shifts their frequencies, which is left out, and can change the value by a third or more.", "In its harmonic spectrum, by frozen waves, a mode at Γ or on the zone's boundary is too soft, beside the calculation's noise, to be sure of its frequency or that it's real.", "The remaining notes are on the crystal's structure and ground state.", "Without a U, the gap in r²SCAN of a compound with moments on an open d shell can be several times too narrow."]}, "run_times": {"this_property": ["Drawing of randomly displaced supercells: 2 s on 4 vCPUs (AMD EPYC).", "r²SCAN single point, 68 runs (spin-polarised): from 27 s (66 atoms, 2×2×2 k-mesh) to 2.3 min (110 atoms, 12 k-points) on 16 vCPUs, summing to 64 min.", "PBEsol+U single point, 4 runs (22 atoms, spin-polarised): from 10 s (40 k-points) to 27 s (192 k-points) on 16 vCPUs (AMD EPYC), summing to 73 s.", "PBEsol+U single point, 2 runs (22 atoms, 24 k-points, spin-polarised, light settings): 13 to 14 s each on 4 vCPUs (AMD EPYC).", "PBEsol+U search for the lowest filling of the orbitals, 2 runs (22 atoms, 12 k-points, spin-polarised, light settings): 10 to 30 s each on 4 vCPUs (AMD EPYC).", "PBEsol+U relaxation (22 atoms, 72 k-points, spin-polarised, 8 steps): 46 s on 16 vCPUs (AMD EPYC).", "PBEsol+U single point with band energies, 3 runs (22 atoms, 140 k-points, spin-polarised): from 17 s (bands at 22 k-points) to 49 s (bands at 239 k-points) on 16 vCPUs (AMD EPYC), summing to 85 s.", "PBEsol+U DFPT permittivity and Born charges with their ground state (22 atoms, 90 k-points, further k-points of its own for the field's response, spin-polarised): 2.8 min on 16 vCPUs (AMD EPYC).", "phono3py and FourPhonon, phonon Boltzmann transport with three-phonon scattering and randomly sampled four-phonon processes, after a fit of force constants to given forces (11 atoms, 810 three-phonon q-points): 8.9 min on 16 vCPUs (AMD EPYC).", "Together these used 21 vCPU-hours."]}}